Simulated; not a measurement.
{"formula": "Ba2(O2)F2", "space_group": "P2_1/c", "property": "spin–orbit splittings at the band edges", "method": {"name": "r²SCAN with spin–orbit coupling", "program": "dft", "known_error": "In our tests on 11 semiconductors with no atom heavier than tellurium, r²SCAN's split-off energies were typically 5% under the measured ones (in Carrier and Wei, arXiv:cond-mat/0403409), while its gaps are usually too narrow, and its spin splittings have had only one test against measurement (Sakano et al., arXiv:1205.3005)."}, "notes": ["The bands, and so the gap, were made self-consistent with spin–orbit coupling, with no atom moved.", "The crystal has an inversion, which with time reversal keeps every level twofold, so no band's spins are split.", "Coordinates of k are in the reciprocal axes of the conventional cell.", "The remaining notes are on the crystal's structure and ground state.", "The gap in r²SCAN is typically 20 to 30% too narrow, by our tests."], "caution": "The crystal's structure or ground state is in some doubt; see the notes after the results.", "structure": {"cell": {"a": 6.522, "b": 5.544, "c": 6.313, "beta": 98.67}, "sites": [["Ba", "4e", 0.248, 0.0101, 0.2773], ["O", "4e", 0.4624, 0.1193, 0.9569], ["F", "4e", 0.0137, 0.747, 0.9984]], "relaxed_in": "r²SCAN", "starting_structure": "a calculated one from the Alexandria database"}, "values": {"r²SCAN_gap_without_the_coupling_eV": 3.84, "r²SCAN_gap_with_the_coupling_eV": 3.84, "valence_top_at": "Γ", "conduction_bottom_at": "near k = (0, 0.23, 0)", "valence_spin_splitting_meV": 0, "valence_spin_splitting_coefficient_α_eV_Å": 0, "conduction_spin_splitting_meV": 0, "conduction_spin_splitting_coefficient_α_eV_Å": 0}, "ground_state": {"method": "r²SCAN", "program": "dft", "energy_above_hull_meV_per_atom": 94, "magnetic_order": "none"}, "notes_on_the_results": {"notes": ["Without the coupling, neither edge is a threefold level that lies clear of the other bands, so no split-off energy is given.", "The remaining notes are on the crystal's structure and ground state.", "Another structure of this formula, one from OQMD in space group C2/m, lies 76 meV per atom below the crystal."]}, "run_times": {"this_property": ["r²SCAN+SOC single point with band energies (12 atoms, 40 k-points, with a search for the band edges over many further k-points): 13 s on 16 vCPUs (Intel Xeon)."]}}